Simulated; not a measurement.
{"formula": "HfTi2Ir3", "space_group": "P4/mmm", "property": "Mössbauer parameters", "of": {"nucleus": "193Ir"}, "method": {"name": "r²SCAN", "program": "dft", "known_error": "These runs use's own PAW data, which differ from the ground state's."}, "notes": ["Spin–orbit coupling is left out, which can move the gradients at and beside Hf and Ir. In our tests it moved some heavy elements' by next to nothing, and Bi's in Bi₂Se₃ by over half."], "structure": {"cell": {"a": 2.99, "c": 10.466}, "sites": [["Hf", "1a", 0, 0, 0], ["Ti", "2g", 0, 0, 0.3397], ["Ir", "1d", 0.5, 0.5, 0.5], ["Ir", "2h", 0.5, 0.5, 0.1884]], "relaxed_in": "r²SCAN", "starting_structure": "a calculated one from the Alexandria database"}, "values": {"sites": {"Ir1": {"isomer_shift_mm_per_s": 1.26, "quadrupole_splitting_mm_per_s": -0.63, "Vzz_1e21_V_per_m2": -4.08, "asymmetry": 0, "Vzz_axis": "along c"}, "Ir2": {"isomer_shift_mm_per_s": 1.15, "quadrupole_splitting_mm_per_s": -0.45, "Vzz_1e21_V_per_m2": -2.94, "asymmetry": 0, "Vzz_axis": "along c"}}, "mean_isomer_shift_mm_per_s": 1.19}, "ground_state": {"method": "r²SCAN", "program": "dft", "energy_above_hull_meV_per_atom": 48, "magnetic_order": "none"}, "notes_on_the_results": {"notes": ["The parameters are for atoms at rest. Velocities are for the γ ray of 73 keV. The splitting has the sign of eQVzz, for the ground level's tabulated quadrupole moment Q of +751 mb (Stone, IAEA, INDC(NDS)-0833, 2021). A site's number counts its element's sites in the structure's order.", "By Löwdin's projections in the DFT code, Ir1's d orbitals hold 7.98 electrons, and dxy + dx²−y² − (dxz + dyz)/2 − dz² is −0.05, with z along the axis of Vzz; Ir2's d orbitals hold 7.98 electrons, and dxy + dx²−y² − (dxz + dyz)/2 − dz² is −0.12, with z along the axis of Vzz. These counts move charge from anions to cations, so they compare only between sites with like neighbours, and to about 0.03 electron. A positive imbalance makes Vzz more positive, but uneven p orbitals, which aren't counted, often outweigh it.", "The isomer shift is against Ir metal, from the density at the nucleus by a straight line that is fitted to the measured shifts of 7 sites. So few sites make the known error itself unsure, and five of them are complex ions, which we calculated in salts of our own choice."]}, "run_times": {"this_property": ["r²SCAN single point with electric field gradients (6 atoms, 4,332 k-points): 60 s on 4 vCPUs (Intel Xeon).", "r²SCAN single point with electric field gradients on a coarser k-mesh as a check (6 atoms, 1,936 k-points): 38 s on 4 vCPUs (Intel Xeon).", "r²SCAN single point (6 atoms, 972 k-points): 19 s on 4 vCPUs (AMD EPYC).", "Together these used 7.8 vCPU-minutes."]}}